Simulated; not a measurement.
{"formula": "Mg6ZrO8", "space_group": "Fm-3m", "property": "point defect", "of": {"defect": "Co on Zr's site"}, "method": {"name": "HSE06 supercell at one k-point, with the atoms held where r²SCAN left them after a search in PBEsol, and corrected for its size", "program": "VASP 6.6.1, with our DFT code for the band gap and the permittivities, and pydefect 0.10.1 for the correction", "known_error": "Twelve levels of V to Ni in five semiconductors, none an oxide or halide, lay 0.2 eV too near the valence band on average and up to 0.75."}, "notes": ["VASP then ran HSE06 on five of the defect's structures and on the perfect cell, with the atoms held. Those are the states that were stable in r²SCAN or might become so, with any other spin that lay lowest in PBEsol but that neither of the two could hold, and the hybrid hasn't tested any other charge. The valence-band top is the perfect cell's highest level, moved by r²SCAN's step from its k-point to the true top, and the gap of 6.2 eV is HSE06's by our DFT code.", "Only the nearest neighbours are listed, so longer bonds may be left out.", "The remaining notes are on the crystal's structure and ground state.", "The gap in r²SCAN is typically 20 to 30% too narrow, by our tests."], "caution": "Some of these results are doubtful; see the notes after them.", "values": {"host_band_gap_eV": 6.21, "stable_charges": [1, 0, -1, -2], "transition_levels": [{"charges": "+1/0", "above_valence_band_eV": 0.34, "below_conduction_band_eV": 5.88}, {"charges": "0/-1", "above_valence_band_eV": 2.02, "below_conduction_band_eV": 4.19}, {"charges": "-1/-2", "above_valence_band_eV": 4.44, "below_conduction_band_eV": 1.77}]}, "structure": {"cell": {"a": 8.577}, "sites": [["Mg", "24d", 0, 0.25, 0.25], ["Zr", "4a", 0, 0, 0], ["O", "8c", 0.25, 0.25, 0.25], ["O", "24e", 0.2404, 0, 0]], "relaxed_in": "r²SCAN", "starting_structure": "a guess, made by putting other elements into a structure that a learned potential had relaxed, and scaling its cell"}, "ground_state": {"method": "r²SCAN", "program": "our DFT code", "energy_above_hull_meV_per_atom": 139, "magnetic_order": "none"}, "notes_on_the_results": {"notes": ["The perfect crystal gains by a distortion that a defect or a carrier set off in another calculation, so it is probably unstable at 0 K, and these numbers are for the undistorted form.", "Charges from +3 to −3 were calculated, in a supercell of 90 atoms whose images lie 10.5 Å apart. There, at one mean-value k-point, away from Γ, VASP relaxed 33 defect structures with PBEsol, and then, with r²SCAN, the best at each charge that the defect held. A relaxation stops, often at its first step in the second functional, once it is predicted to gain under 4 meV more in the first or 8 meV in the second, and that gain is counted. One that runs out of steps may have up to 50 meV left. The size correction (after Kumagai and Oba) uses a static permittivity of 12.2.", "As the Fermi level rises through the gap, the defect's charge goes from +1 to 0, then −1, then −2. (+1/0) lies 0.34 eV above the valence-band top and 5.88 eV below the conduction-band bottom. (0/−1) lies 2.02 eV above the valence-band top and 4.19 eV below the conduction-band bottom. (−1/−2) lies 4.44 eV above the valence-band top and 1.77 eV below the conduction-band bottom.", "Counting from the valence-band top, the study from r²SCAN's energies, in the same gap, has (+1/0) at 0.99 eV; (0/−1) at 2.51 eV; (−1/−2) at 5.11 eV.", "At a charge of −1, it has 6 O at 1.94 Å, where Zr had 6 O at 2.06 Å. At a charge of −2, with three unpaired electrons and 90% of the atoms' spin on one Co, it has 6 O at 2.08 Å, where Zr had 6 O at 2.06 Å. At a charge of 0, with one unpaired electron and 87% of the atoms' spin on one Co, it has 6 O at 1.89 to 1.92 Å, where Zr had 6 O at 2.06 Å. At a charge of +1, with two unpaired electrons and 93% of the atoms' spin on one Co, it has 6 O at 1.87 Å, where Zr had 6 O at 2.06 Å.", "At a charge of −2 at least one starting structure didn't settle, or rearranged the whole cell, and is left out. Where Co has a partly filled d or f shell, its levels are less sure, since its structures and spins come from semilocal functionals, and a hybrid too can misplace such a shell.", "HSE06 often makes so wide a gap too narrow, by a few tenths of an eV or, in the widest, by over 2 eV, so levels may lie further from one edge or both than is given, and one just inside the true gap may be missed."]}, "run_times": {"this_property": ["Our DFT code, r²SCAN single point (15 atoms, 4×4×4 k-mesh): 4 s on 4 vCPUs (AMD EPYC).", "Our DFT code, HSE06 single point with band energies (15 atoms, 3×3×3 k-mesh, bands at 1 k-point): 13 s on 16 vCPUs (AMD EPYC).", "Our DFT code, r²SCAN single point with band energies (15 atoms, 5×5×5 k-mesh, bands at 4 k-points): 6 s on 4 vCPUs (AMD EPYC).", "Our DFT code, r²SCAN DFPT Γ-point phonons, permittivity and Born charges with their ground state (15 atoms, 4×4×4 k-mesh, further k-points of its own for the field's response): 17 s on 16 vCPUs (AMD EPYC).", "pydefect, finite-size charge corrections, 40 runs: 2 to 3 s each on 4 vCPUs, summing to 93 s.", "Its runs, timed or not, include those on the perfect crystal, and the semilocal search for the defect's structures."]}}